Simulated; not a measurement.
{"material": "amorphous SiO₂/largely crystalline HfO₂ with an oxide layer of 50% Ho and 50% Tl", "family": "dipole layers between amorphous silica and largely crystalline hafnia", "design": {"dopant": "Ho", "codopant": "Tl", "share": 50}, "added_cations_1e14_per_cm2": {"Ho": 3.63, "Tl": 3.63}, "method": "Learned potentials made this structure. NEP89 quenched the two films, and PET-MAD relaxed them, and then, with every mass set to 25 u, melted the middle of the stack at 5000 K, held it at 3200 K for 4.5 ps, cooled it to 1400 K in 9 ps and then to 100 K, and relaxed it. r²SCAN in our DFT code at 500 eV (PAW, Γ point, dipole correction) then relaxed it for up to 12 steps, towards 0.12 eV/Å. Atoms tagged 0 stayed where the potentials put them, and those tagged 2 moved as one body. The undoped stacks' and crystalline oxides' values were calculated beforehand in our DFT code, with the same PAW files. A threshold shift is the vacuum step of a blank, which is the same stack with a layer of HfO₂, less this stack's. The learned potential is poor for open 4f shells, so it melted Y in place of Ho, and only the DFT relaxation tells the two apart. There Ho is trivalent, with its 4f electrons held in the core, so their levels are left out of the gap.", "check_against_measurements": "This method missed its check: for six elements, differences between mean shifts were 0.32 V off, where 0.25 was allowed and predicting no change gives 0.44. That supports a large change's direction, and not its size. The other quantities are unchecked. No measured shift was compared for Ho. No measured shift was compared for Tl.", "limits": "There is no silicon channel, gate metal or fixed charge, and the layer was put at the interface by hand. The potentials have no explicit long-range electrostatics. PET-MAD's energies favour large dipoles more than r²SCAN's do, so it probably exaggerates differences between layers. The slab's free faces can set its gap. The melt's height is fixed by an assumed volume for each oxide, which the added thickness mostly repeats.", "note": "This is one small glass. Its step scatters from glass to glass by 0.6 to 1.2 V, depending on the layer, so only the mean of many is a prediction. A state's shares are as our DFT code divides it among the atoms, and another division would give other shares.", "caution": "Some of these results are doubtful; see the notes after them.", "zero_of_the_shifts": "The blank only adds HfO₂ to HfO₂, which should shift nothing, yet its vacuum step lies 0.26 ± 0.05 V from that of the stack with no layer, for an unknown cause. So the zero of these shifts is unsure by about that much, and those from the blank were mostly more negative than the measured ones.", "threshold_shift_of_all_cells_V": {"mean": -0.807, "standard_error": 0.076, "cells": 126, "mean_from_the_stack_with_no_layer": -0.536}, "r2SCAN": {"vacuum_step_hafnia_less_silica_eV": 0.026, "slab_gap_eV": 3.568, "highest_filled_state_shares": {"O": 0.54, "Si": 0.01, "Hf": 0.04, "Tl": 0.4, "Ho": 0.01}, "lowest_empty_state_shares": {"O": 0.44, "Si": 0.05, "Hf": 0.02, "Tl": 0.46, "Ho": 0.03}, "threshold_shift_V": -1.648, "largest_force_left_eV_per_angstrom": 0.117, "dopants": {"Ho": {"effective_coordination_number": 4.99, "oxygen_bond_angstrom": 2.233, "share_of_its_oxygens_on_Si": 0.42, "share_of_its_oxygens_on_Hf": 0.68}, "Tl": {"effective_coordination_number": 4.38, "oxygen_bond_angstrom": 2.661, "share_of_its_oxygens_on_Si": 0.68, "share_of_its_oxygens_on_Hf": 0.37}}, "Si_O_Si_bridges": 44, "oxygens_on_one_Si": 8, "O_O_bonds": 0}, "structure_from_the_learned_potentials": {"cell_angstrom": [10.5, 10.5, 29.0], "elements": "O Si O Si O O O Si Si Si Si O O O O O O O Si O O O O O O O O Si Si O O O Si Si Si Si O O O O O Si O Si Si O O Si O O O Si Si Si O O Si O O O O O O O O O O Si Si O O Si O O O O Hf O Hf O Hf O O O O O O O Hf O O O O Hf O Hf Hf Hf Hf Hf O O O O O O O O Hf Hf O O O O O O O O Hf Hf O O Hf O Hf O O Hf O Hf O Hf O O Hf O Hf O Hf Hf O Hf O O O O O O O Tl Ho Tl Ho Ho O Tl Ho O O Tl", "tags": "1110001101110111100011001101110100101100111100011110000000010000010000011221121111111212211212212211222212111121112221121222222221121121221211221111111111111111", "positions_angstrom": [[8.224, 6.641, 12.156], [4.015, 1.874, 12.194], [7.077, 2.318, 10.147], [8.991, 2.382, 6.352], [5.299, 9.043, 7.251], [9.316, 6.219, 5.266], [3.236, 1.675, 10.746], [8.863, 0.869, 13.376], [4.609, 7.704, 7.834], [0.758, 5.422, 10.031], [6.85, 2.704, 11.701], [1.01, 7.972, 12.56], [9.418, 9.768, 7.613], [0.881, 5.548, 11.714], [7.196, 5.455, 9.874], [3.301, 6.997, 11.61], [4.119, 5.189, 9.742], [3.86, 3.095, 8.139], [1.38, 1.75, 6.711], [6.755, 5.609, 5.258], [5.259, 2.882, 11.933], [4.694, 7.676, 9.461], [10.026, 8.776, 5.265], [5.055, 3.831, 5.999], [7.447, 4.158, 12.097], [9.127, 0.851, 9.671], [8.08, 2.36, 7.706], [4.486, 6.525, 10.592], [3.15, 3.082, 14.836], [1.431, 6.917, 9.855], [10.437, 7.407, 7.463], [9.835, 1.962, 14.079], [5.292, 5.45, 5.932], [2.692, 6.386, 6.283], [2.583, 0.862, 9.477], [8.342, 5.941, 8.891], [5.648, 6.222, 11.664], [9.749, 5.388, 9.547], [0.071, 2.704, 6.624], [8.96, 0.892, 5.647], [1.731, 4.227, 9.529], [10.166, 10.412, 10.521], [3.826, 1.836, 15.668], [1.696, 7.055, 11.489], [9.948, 10.167, 6.115], [8.339, 5.241, 7.451], [8.464, 3.611, 5.433], [7.738, 1.404, 8.986], [8.304, 10.372, 14.508], [9.742, 0.144, 12.096], [2.919, 2.608, 13.219], [4.161, 2.634, 6.617], [5.199, 0.071, 7.766], [8.218, 5.172, 5.832], [0.951, 0.298, 6.112], [2.693, 2.35, 5.945], [10.4, 7.28, 5.832], [2.547, 5.174, 7.376], [3.906, 0.121, 8.744], [10.024, 8.887, 9.952], [8.208, 7.57, 8.732], [5.4, 6.366, 7.299], [3.919, 6.022, 5.248], [6.625, 0.3, 8.473], [1.715, 1.569, 8.274], [1.288, 0.172, 10.288], [4.995, 1.237, 6.64], [9.597, 8.398, 8.463], [3.162, 4.442, 8.704], [3.12, 7.67, 7.177], [1.366, 6.71, 5.431], [7.175, 5.66, 11.503], [5.48, 6.097, 20.125], [1.868, 9.675, 23.747], [1.869, 6.177, 23.752], [8.494, 0.312, 17.952], [4.5, 4.328, 19.48], [1.866, 2.675, 23.748], [6.806, 9.414, 18.239], [0.321, 6.214, 20.065], [4.446, 1.001, 19.577], [5.066, 8.27, 17.91], [3.178, 5.772, 19.07], [10.42, 7.871, 17.823], [4.555, 9.601, 15.636], [4.273, 4.428, 21.738], [8.317, 2.619, 19.549], [9.522, 4.433, 21.737], [3.018, 7.926, 23.323], [3.174, 0.184, 18.27], [10.489, 9.766, 20.029], [9.526, 7.925, 21.738], [7.891, 8.271, 16.971], [3.015, 0.926, 23.32], [6.793, 0.928, 21.934], [1.586, 6.569, 18.189], [0.432, 9.675, 22.218], [5.683, 6.177, 22.222], [4.299, 7.686, 19.652], [9.487, 7.93, 19.682], [9.519, 0.932, 21.735], [1.548, 4.428, 21.933], [9.559, 9.679, 23.686], [9.557, 2.68, 23.688], [7.774, 8.862, 19.775], [9.56, 6.177, 23.694], [8.561, 6.224, 18.846], [5.219, 9.62, 20.089], [3.215, 9.051, 16.977], [9.554, 4.43, 19.33], [6.797, 4.429, 21.932], [5.708, 4.115, 17.939], [5.882, 0.819, 18.139], [0.246, 5.1, 17.625], [4.269, 0.927, 21.738], [7.12, 6.177, 23.751], [4.31, 9.678, 23.696], [2.424, 7.245, 16.492], [6.998, 2.6, 17.936], [8.264, 0.928, 23.32], [9.431, 5.286, 15.121], [4.31, 6.175, 23.691], [8.269, 7.926, 23.322], [1.552, 7.927, 21.932], [3.015, 4.425, 23.322], [7.116, 2.679, 23.749], [6.8, 7.926, 21.934], [5.679, 2.678, 22.222], [7.118, 9.676, 23.748], [9.744, 1.144, 19.469], [0.292, 2.805, 20.077], [5.68, 9.676, 22.223], [5.55, 2.639, 20.124], [2.532, 8.257, 18.941], [0.43, 2.678, 22.219], [1.618, 10.264, 16.296], [8.267, 4.428, 23.321], [1.544, 0.926, 21.931], [2.218, 1.631, 17.209], [0.432, 6.178, 22.222], [0.257, 1.728, 17.634], [9.118, 6.549, 16.796], [4.275, 7.933, 21.741], [4.306, 2.677, 23.69], [6.955, 2.304, 15.949], [9.823, 7.844, 15.292], [3.277, 2.666, 18.754], [8.556, 3.956, 17.501], [1.708, 3.09, 15.638], [2.231, 10.061, 13.766], [5.739, 0.719, 14.921], [6.296, 4.827, 15.607], [9.694, 9.742, 16.314], [9.851, 6.733, 13.513], [3.991, 4.418, 14.857], [0.593, 2.785, 12.047], [9.965, 3.336, 15.939], [4.607, 0.613, 12.971], [7.525, 1.588, 12.682], [3.894, 6.802, 14.441]]}, "structure_after_r2SCAN": {"cell_angstrom": [10.5, 10.5, 29.0], "elements": "O Si O Si O O O Si Si Si Si O O O O O O O Si O O O O O O O O Si Si O O O Si Si Si Si O O O O O Si O Si Si O O Si O O O Si Si Si O O Si O O O O O O O O O O Si Si O O Si O O O O Hf O Hf O Hf O O O O O O O Hf O O O O Hf O Hf Hf Hf Hf Hf O O O O O O O O Hf Hf O O O O O O O O Hf Hf O O Hf O Hf O O Hf O Hf O Hf O O Hf O Hf O Hf Hf O Hf O O O O O O O Tl Ho Tl Ho Ho O Tl Ho O O Tl", "tags": "1110001101110111100011001101110100101100111100011110000000010000010000011221121111111212211212212211222212111121112221121222222221121121221211221111111111111111", "positions_angstrom": [[8.246, 6.662, 11.962], [4.035, 1.93, 12.088], [7.069, 2.359, 10.074], [8.991, 2.382, 6.352], [5.299, 9.043, 7.251], [9.316, 6.219, 5.266], [3.234, 1.729, 10.664], [8.765, 0.782, 13.253], [4.609, 7.704, 7.834], [0.772, 5.404, 9.984], [6.838, 2.722, 11.628], [0.966, 7.982, 12.419], [9.418, 9.768, 7.613], [0.945, 5.527, 11.653], [7.158, 5.421, 9.806], [3.316, 7.024, 11.583], [4.109, 5.204, 9.729], [3.86, 3.095, 8.139], [1.38, 1.75, 6.711], [6.755, 5.609, 5.258], [5.253, 2.968, 11.821], [4.709, 7.685, 9.453], [10.026, 8.776, 5.265], [5.055, 3.831, 5.999], [7.481, 4.156, 12.038], [9.13, 0.837, 9.638], [8.08, 2.36, 7.706], [4.495, 6.531, 10.578], [3.128, 3.0, 14.711], [1.468, 6.884, 9.783], [10.437, 7.407, 7.463], [9.776, 1.822, 13.958], [5.292, 5.45, 5.932], [2.692, 6.386, 6.283], [2.581, 0.86, 9.461], [8.342, 5.941, 8.891], [5.656, 6.201, 11.636], [9.749, 5.386, 9.543], [0.071, 2.704, 6.624], [8.96, 0.892, 5.647], [1.722, 4.195, 9.486], [10.17, 10.389, 10.484], [3.716, 1.646, 15.445], [1.72, 7.054, 11.417], [9.948, 10.167, 6.115], [8.339, 5.241, 7.451], [8.464, 3.611, 5.433], [7.742, 1.4, 8.975], [8.165, 10.262, 14.331], [9.696, 0.07, 12.027], [2.913, 2.641, 13.07], [4.161, 2.634, 6.617], [5.199, 0.071, 7.766], [8.218, 5.172, 5.832], [0.951, 0.298, 6.112], [2.693, 2.35, 5.945], [10.4, 7.28, 5.832], [2.547, 5.174, 7.376], [3.906, 0.121, 8.744], [10.056, 8.864, 9.929], [8.208, 7.57, 8.732], [5.4, 6.366, 7.299], [3.919, 6.022, 5.248], [6.625, 0.3, 8.473], [1.715, 1.569, 8.274], [1.293, 0.156, 10.256], [4.995, 1.237, 6.64], [9.597, 8.398, 8.463], [3.162, 4.442, 8.704], [3.12, 7.67, 7.177], [1.366, 6.71, 5.431], [7.176, 5.643, 11.431], [5.439, 5.831, 19.663], [1.869, 9.399, 23.281], [1.87, 5.901, 23.286], [8.301, 0.184, 17.582], [4.445, 4.069, 19.053], [1.867, 2.398, 23.282], [6.695, 9.214, 17.9], [0.294, 5.96, 19.619], [4.347, 0.735, 19.133], [4.948, 8.051, 17.455], [3.161, 5.498, 18.538], [10.349, 7.621, 17.401], [4.266, 9.391, 15.208], [4.274, 4.151, 21.272], [8.258, 2.392, 19.243], [9.524, 4.157, 21.271], [3.02, 7.65, 22.857], [2.979, -0.081, 17.944], [10.476, 9.517, 19.548], [9.527, 7.649, 21.272], [7.78, 8.082, 16.662], [3.016, 0.649, 22.854], [6.795, 0.652, 21.469], [1.505, 6.276, 17.758], [0.434, 9.399, 21.752], [5.685, 5.901, 21.756], [4.232, 7.392, 19.184], [9.421, 7.715, 19.255], [9.52, 0.656, 21.269], [1.549, 4.151, 21.467], [9.56, 9.403, 23.22], [9.558, 2.404, 23.222], [7.781, 8.764, 19.408], [9.562, 5.901, 23.228], [8.491, 6.006, 18.46], [5.202, 9.362, 19.609], [2.997, 8.813, 16.611], [9.494, 4.191, 18.97], [6.799, 4.152, 21.466], [5.67, 3.866, 17.552], [5.686, 0.552, 17.569], [0.172, 4.799, 17.266], [4.27, 0.65, 21.272], [7.121, 5.9, 23.285], [4.311, 9.402, 23.23], [2.27, 7.03, 16.049], [6.933, 2.316, 17.64], [8.266, 0.651, 22.854], [9.479, 5.13, 14.8], [4.311, 5.898, 23.225], [8.27, 7.65, 22.856], [1.554, 7.65, 21.466], [3.016, 4.148, 22.856], [7.118, 2.403, 23.283], [6.801, 7.649, 21.468], [5.681, 2.402, 21.756], [7.12, 9.4, 23.282], [9.647, 0.895, 19.087], [0.267, 2.529, 19.62], [5.682, 9.4, 21.757], [5.544, 2.329, 19.624], [2.434, 7.952, 18.549], [0.431, 2.401, 21.753], [1.443, 10.048, 15.932], [8.268, 4.151, 22.855], [1.545, 0.65, 21.465], [2.079, 1.408, 16.903], [0.433, 5.902, 21.756], [0.098, 1.46, 17.23], [8.981, 6.38, 16.425], [4.276, 7.656, 21.275], [4.308, 2.4, 23.224], [6.828, 2.172, 15.617], [9.617, 7.741, 14.955], [3.19, 2.406, 18.4], [8.452, 3.702, 17.187], [1.652, 2.973, 15.432], [2.24, 10.062, 13.498], [5.614, 0.547, 14.799], [6.351, 4.58, 15.337], [9.588, 9.601, 16.019], [9.881, 6.606, 13.279], [4.007, 4.293, 14.835], [0.55, 2.755, 12.028], [9.932, 3.198, 15.705], [4.667, 0.666, 12.812], [7.498, 1.558, 12.534], [4.293, 6.786, 14.322]]}, "notes_on_the_results": {"known_limit": "Where our DFT code holds a lanthanide's 4f shell in the core, it uses pslibrary's PAW files with an added f projector. That projector was set by agreement with VASP, so a repeat in VASP isn't wholly independent. "}, "run_times": ["melt and quench of 2 cells with the learned potential PET-MAD, 64 runs (160 atoms): 2,707 to 10,926 s each on 4 vCPUs (AMD EPYC, Intel Xeon).", "r²SCAN relaxation in our DFT code, 126 runs (160 atoms): 123 to 1,698 s each on 16 vCPUs (AMD EPYC, Intel Xeon).", "HSE06 single point in our DFT code, 4 runs (160 atoms): 469 to 783 s each on 16 vCPUs (AMD EPYC, Intel Xeon)."]}